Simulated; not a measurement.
{"formula": "Hg3S2F2", "space_group": "I2_13", "property": "effective masses", "method": {"name": "r²SCAN without spin–orbit coupling or phonons, as the bare bands' conductivity masses, averaged over each edge's carriers at 300 K", "program": "The DFT code and BoltzTraP2 26.3.1", "known_error": "We have no test on bands as narrow as its holes', whose masses depend strongly on the functional, and whose real carriers often hop as small polarons, while in our tests the electrons' masses of 12 semiconductors were 8% off HSE06's."}, "notes": ["The distance to the next band is the least at one k-point, among the states within 0.1 eV of the edge.", "The remaining notes are on the crystal's structure and ground state.", "The gap in r²SCAN is typically 20 to 30% too narrow, by our tests."], "structure": {"cell": {"a": 8.183}, "sites": [["Hg", "12b", 0.3278, 0, 0.25], ["S", "8a", 0.2887, 0.2887, 0.2887], ["F", "8a", 0.033, 0.033, 0.033]], "relaxed_in": "r²SCAN", "starting_structure": "a measured one from the Crystallography Open Database"}, "values": {"electron_mass_mₑ": 0.35, "electron_density_of_states_mass_mₑ": 0.34, "effective_density_of_conduction_states_at_300_K_per_cm3": 5.1e+18, "conduction_bottom_at": "Γ", "distance_to_the_next_conduction_band_eV": 1.24, "hole_mass_mₑ": 3.5, "hole_density_of_states_mass_mₑ": 12, "effective_density_of_valence_states_at_300_K_per_cm3": 1e+21, "valence_top_at": "N", "distance_to_the_next_valence_band_eV": 0.03}, "ground_state": {"method": "r²SCAN", "program": "dft", "energy_above_hull_meV_per_atom": 0, "magnetic_order": "none"}, "run_times": {"this_property": ["r²SCAN single point with band energies, 2 runs (14 atoms, 32 k-points): 10 s (bands at 15 k-points) and 11 s (bands at 18 k-points) on 4 vCPUs (AMD EPYC).", "r²SCAN single point with band energies, 4 runs (14 atoms, 32 k-points): from 16 s (bands at 116 k-points) to 33 s (bands at 320 k-points) on 16 vCPUs (AMD EPYC), summing to 94 s.", "BoltzTraP2, band interpolation and Boltzmann transport (14 atoms, 9 bands, 368 irreducible k-points): 13 s on 4 vCPUs (AMD EPYC).", "Together these used 27 vCPU-minutes."]}}